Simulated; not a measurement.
{"formula": "Pb3MgTa2O9", "space_group": "P-3m1", "property": "relaxed structure and formation energy", "method": {"name": "r²SCAN", "program": "dft", "known_error": "On oxides and halides in our tests, it missed measured formation enthalpies by 0.07 eV per atom and volumes by 1% on average. Its competing phases and elements may have used any of our builds. Put on one zero, their energies agreed within 0.13 meV per atom in nine of ten, but about one magnetic run in fifty ended in another state."}, "notes": ["A learned potential took the relaxation's first steps, and DFT finished it. No distortion of lower symmetry was looked for, except any that an order of spins or orbitals brings, so the crystal may be unstable against one.", "The values with spin–orbit coupling rest on a further run, with no atom moved. All the others leave it out. In our tests on four compounds of Pb, formation energies lay 0.12 eV per atom below measured enthalpies on average without the coupling, and 0.03 below with it.", "The hull is built from a list of measured and predicted phases of these elements, in the same method. Most of those were relaxed by a learned potential and then loosely by DFT, which in a few left the potential's cell as it was.", "In our tests the cohesive energies of 22 transition metals missed by 0.4 eV per atom on average, and a compound carries its elements' errors in proportion.", "Without spin–orbit coupling, which lowers free atoms of Tl, Pb, Bi and Po, the cohesive energy is too high.", "A label such as Pb1 counts that element's sites, in the structure's order.", "The formation energy is relative to fcc Pb, hcp Mg, bcc Ta and O₂ molecules.", "Our list of phases has no other structure of this formula, so none was compared.", "In a wide-gap oxide of Ti, V, Nb, Ta, Mo or W, the gap in r²SCAN is typically 0 to 15% below the measured edge of absorption, by our tests.", "With spin–orbit coupling a gap in r²SCAN is usually too narrow, so it needn't be nearer the real one than the gap without."], "values": {"formation_energy_eV_per_atom": -2.387, "energy_above_hull_meV_per_atom": 37, "cohesive_energy_eV_per_atom": 5.83, "band_gap_eV": 3.17, "gap_is_direct": true, "least_direct_gap_eV": 3.17, "density_g_per_cm3": 9.76, "volume_Å3_per_atom": 13.06, "magnetic_order": "none", "formation_energy_with_spin_orbit_eV_per_atom": -2.315, "band_gap_with_spin_orbit_eV": 2.76, "least_direct_gap_with_spin_orbit_eV": 2.76, "dimensions_of_bonding": 3, "is_polar": false, "nearest_neighbours_Å": {"Ta–O": 1.93, "Mg–O": 2.06, "Pb–O": 2.78}, "neighbours": {"Pb1": "12 O at 2.84 Å [PbO₁₂ cuboctahedron]", "Pb2": "12 O (3 at 2.78, 6 at 2.85 and 3 at 2.93 Å) [PbO₁₂ cuboctahedron]", "Mg": "6 O at 2.06 Å [MgO₆ octahedron]", "Ta": "6 O (3 at 1.93 and 3 at 2.05 Å) [TaO₆ octahedron]", "O1": "2 Ta at 2.05 Å (180° apart) and 4 Pb (2 at 2.84 and 2 at 2.93 Å)", "O2": "1 Ta at 1.93 Å, 1 Mg at 2.06 Å and 4 Pb (1 at 2.78, 1 at 2.84 and 2 at 2.85 Å)"}, "shortest_distances_of_other_pairs_Å": {"Pb–Ta": 3.33, "Pb–Mg": 3.45, "Pb–Pb": 3.92, "Mg–Ta": 3.99}, "lowest_mixture_of_other_formulas": [{"formula": "Pb14Ta10O39", "space_group": "Amm2", "share_of_atoms": 0.84, "formation_energy_eV_per_atom": -2.374, "structure_is_by_analogy": true}, {"formula": "MgO", "space_group": "Fm-3m", "share_of_atoms": 0.133, "formation_energy_eV_per_atom": -2.973, "structure_is_from": "the Materials Project"}, {"formula": "PbO", "space_group": "P4/nmm", "share_of_atoms": 0.027, "formation_energy_eV_per_atom": -1.248, "structure_is_from": "the Materials Project"}], "energy_above_that_mixture_meV_per_atom": 37}, "measured": ["Measured on Pb3MgTa2O9 (cubic perovskite, Pm-3m): density 9.65 g/cm³ (single crystal)."], "structure": {"cell": {"a": 5.688, "c": 6.991}, "sites": [["Pb", "1a", 0, 0, 0], ["Pb", "2d", "1/3", "2/3", 0.347], ["Mg", "1b", 0, 0, 0.5], ["Ta", "2d", "1/3", "2/3", 0.8239], ["O", "3e", 0.5, 0, 0], ["O", "6i", 0.1701, 0.8299, 0.6719]], "relaxed_in": "r²SCAN", "before_relaxation": {"source": "a calculated one from the Open Quantum Materials Database", "space_group": "P-3m1", "cell": {"a": 5.697, "c": 7.003}, "sites": [["Pb", "1a", 0, 0, 0], ["Pb", "2d", "1/3", "2/3", 0.3392], ["Mg", "1b", 0, 0, 0.5], ["Ta", "2d", "1/3", "2/3", 0.8214], ["O", "3e", 0.5, 0, 0], ["O", "6i", 0.1686, 0.8314, 0.6719]]}}, "notes_on_the_results": {"notes": ["Through its 12 O, Pb1 shares faces with 6 Pb, 2 Mg and 6 Ta, and corners with 12 Pb. Through its 12 O, Pb2 shares faces with 6 Pb, 3 Mg and 5 Ta, and corners with 12 Pb. Through its 6 O, Mg shares faces with 8 Pb, and corners with 6 Ta. Through its 6 O, Ta shares faces with 8 Pb, and corners with 3 Mg and 3 Ta (Ta–O–Ta 180°).", "No moments survive from a start with parallel spins.", "The band gap is direct, at L."]}, "run_times": {"relaxation_and_ground_state": ["The learned potential PET-MAD, first guess at the structure, which DFT may not use (15 atoms): 14 s on 4 vCPUs (AMD EPYC).", "r²SCAN single point, 3 runs (15 atoms): from 7 s (36 k-points) to 18 s (243 k-points) on 4 vCPUs (Intel Xeon), summing to 40 s.", "r²SCAN relaxation (15 atoms, 4×4×4 k-mesh, 5 steps): 16 s on 4 vCPUs (Intel Xeon).", "r²SCAN single point with band energies, 2 runs (15 atoms, 4×4×4 k-mesh): 4 s (bands at 6 k-points) and 16 s (bands at 39 k-points) on 4 vCPUs.", "r²SCAN+SOC single point with band energies, 2 runs (15 atoms, 36 k-points): 7 s (with a search for the band edges over many further k-points) and 8 s (bands at 8 k-points) on 16 vCPUs (Intel Xeon).", "Together these used 10 vCPU-minutes."]}}